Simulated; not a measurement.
{"fragment": "HCN", "formula": "CHN", "face": "RuAl(100)", "about": "Part of a network of reactions for the thermal atomic layer deposition of RuAl on itself. The slab was cut from the crystal at rev-vdW-DF2's lattice (a = 2.993 Å), and is 8.8 Å thick, with its lowest 57% of atoms held and Al outermost. In rev-vdW-DF2 it had the lowest surface energy of 8 endings of 5 low-index faces that aren't polar, each in its smallest cell, at chemical potentials midway between those of the film's equilibria with its two neighbouring solids. In rev-vdW-DF2's tests of this slab with Cl, CO and an adatom, a finer k-mesh than the energies' moved an energy of adsorption by up to 0.02 eV (0.9%), a wider cell (where the site was the same) by 0.02 eV (0.9%), and more held layers by 0.02 eV (1.2%), where the percentages are of those energies' mean size.", "method": "Plane-wave PAW DFT. rev-vdW-DF2 made the structures and vibrations, from starts that learned potentials proposed, and r²SCAN+rVV10, optB88-vdW and RPBE are single points on those structures. optB88-vdW is close kin to rev-vdW-DF2, so their agreement shows little, and RPBE has no dispersion, so it binds large fragments too weakly. A star marks what is adsorbed. Each fragment is alone in its cell on a clean face, where a film that grows is crowded and rough. Energies are electronic, with no zero-point energy unless they say so. The slab is Al48Ru36, with its lowest 48 atoms held, in a cell of 1.07 nm² by 25 Å, with a dipole correction. Its k-mesh is 2×2 shifted for structures and 3×3 for energies, which are extrapolated from a Gaussian smearing of 0.2 eV. Each energy had a search for lower electronic states. rev-vdW-DF2's also tested for a magnet, and the other methods have spin only where it found one. Free molecules and solids were relaxed in rev-vdW-DF2 too, in cells and meshes of their own, and each method has one cutoff for them and the slab. Atoms count as bonded within 1.22 times the sum of their covalent radii plus 0.1 Å, and hollows of different stacking aren't told apart. Wavenumbers are with the slab held still, so by the reduced mass the stretch of a bond to one of its atoms is too low, by up to about half where that atom is much the lighter.", "search": "The learned potential PET-MAD relaxed 40 starts, which were made by docking it at random sites. It then tried 16 changes to the lowest. Another learned potential relaxed 96 more starts. DFT relaxed 3 of the proposed structures.", "known_errors": ["Against 9 binding energies of H, O and small molecules on Ru, Rh and Ir, derived from measurements, the mean absolute error was 0.33 eV (29% of the mean size) in rev-vdW-DF2, 0.49 (43%) in r²SCAN+rVV10, 0.33 (29%) in optB88-vdW and 0.29 (25%) in RPBE. In rev-vdW-DF2, all of them were too strong. RPBE's error is mostly that of NH₃ and two alkanes, which it binds too weakly or not at all. In rev-vdW-DF2, 7 differences between them of over 0.2 eV (0.61 on average) were 25% off, and 100% had the right sign. So rev-vdW-DF2 missed our pass mark (0.2 eV and 25%, with differences under 50% off and 85% right in sign). Trends between faces are barely tested. No measured case had a halogen, a precursor or a large ligand, or was on Mo or a compound.", "A random 75 early fragments were searched again, about three times as hard and from another seed. In rev-vdW-DF2 that found a state over 0.1 eV lower (3% of a mean formation energy) in 6 of them, by at most 0.8 eV. The larger ones among them had had about 50 to 65 starts on PET-MAD, where later ones have 112."], "first_starts_that_became_something_else_on_PET-MAD": {"CN* + H*": 2}, "adsorption_energy_eV": {"reaction": "HCN(g) → HCN*", "rev-vdW-DF2": -1.54, "r²SCAN+rVV10": -1.64, "optB88-vdW": -1.5, "RPBE": -0.8, "range": "0.84 eV, 61% of their mean size (0.14 eV without RPBE)", "signs": "agree"}, "formation_energy_eV": {"reaction": "CH4(g) + NH3(g) → HCN* + 3 H2(g)", "rev-vdW-DF2": 1.67, "r²SCAN+rVV10": 1.94, "optB88-vdW": 1.59, "RPBE": 2.4, "range": "0.81 eV, 43% of their mean size (0.35 eV without RPBE)", "signs": "agree"}, "desorption": {"about": "Whole, by detailed balance with an ideal gas, assuming that every collision sticks with no barrier, on 15 sites a nm². It may react sooner. The adsorbate's atoms vibrate harmonically on a rigid slab, with imaginary modes and those under 50 cm⁻¹ raised to that, which understates the entropy of what is loosely bound.", "°C": [200, 300, 400], "rev-vdW-DF2_zero_point_change_on_adsorbing_eV": 0.06, "free_energy_of_adsorption_at_10_Pa_eV": {"rev-vdW-DF2": [-0.26, 0.01, 0.27], "r²SCAN+rVV10": [-0.37, -0.1, 0.16], "optB88-vdW": [-0.23, 0.04, 0.3], "RPBE": [0.48, 0.75, 1.01]}, "log10_rate_constant_per_s": {"rev-vdW-DF2": [1.4, 4.2, 6.1], "r²SCAN+rVV10": [0.3, 3.3, 5.3], "optB88-vdW": [1.8, 4.5, 6.4], "RPBE": [9.3, 10.7, 11.7], "range": [9.0, 7.4, 6.4], "range_without_RPBE": [1.5, 1.2, 1.1]}}, "in_rev-vdW-DF2": {"bonded": "C to 2 Al and 1 Ru; H to 1 Al; N to 2 Al and 1 Ru", "bonds_to_the_slab_Å": {"C1–Al(s)": [1.99, 2.35], "C1–Ru(s)": [2.33], "H2–Al(s)": [2.01], "N3–Al(s)": [1.92, 1.97], "N3–Ru(s)": [2.29]}, "own_bonds_Å": {"C1–H2": 1.14, "C1–N3": 1.37}, "bader_charge_e": -2.11, "bader_charges_e": {"C1": -0.37, "H2": -0.13, "N3": -1.6}, "work_function_eV": {"clean": 3.36, "with_it": 3.56}, "d_band_centre_of_the_bonded_atoms_when_clean_eV": -1.24, "largest_move_of_a_slab_atom_Å": 0.19, "wavenumbers_cm-1": "313 370 448 481 581 897 1126 1192 2505", "poses_and_their_eV_above_it_on_the_structures_mesh": [["C to 2 Al and 1 Ru; H to 1 Al; N to 2 Al and 1 Ru", 0.0], ["C to 2 Al; N to 2 Al and 1 Ru", 0.39], ["C to 1 Al; N to 1 Al", 0.55]], "structure_Å": "C1 0.00 0.00 1.12; H2 0.44 -0.89 1.68; N3 0.85 1.07 1.01; Ru(s) 0.46 0.35 -1.13; Al(s) 0.90 -1.84 -0.02; Al(s) -1.73 -0.06 0.14; Al(s) 0.06 2.55 0.09; Al(s) 2.59 0.84 0.12"}, "run_times": ["a search for a fragment's poses with the learned potential PET-MAD (87 atoms): 186 s on 16 vCPUs (AMD EPYC).", "relaxations with a learned potential, and not DFT (87 atoms): 7 s on one shared H100.", "rev-vdW-DF2 relaxation of a slab, 4 runs (84 to 87 atoms): 28 to 92 s each on 16 vCPUs (AMD EPYC).", "rev-vdW-DF2 single point on a slab, with a search for lower electronic states, 3 runs (84 to 87 atoms): 19 to 330 s each on 16 vCPUs (AMD EPYC).", "r²SCAN+rVV10 single point on a slab, with a search for lower electronic states, 2 runs (84 to 87 atoms): 89 to 182 s each on 16 vCPUs (AMD EPYC).", "optB88-vdW single point on a slab, with a search for lower electronic states, 2 runs (84 to 87 atoms): 42 to 69 s each on 16 vCPUs (AMD EPYC).", "RPBE single point on a slab, with a search for lower electronic states, 2 runs (84 to 87 atoms): 21 to 41 s each on 16 vCPUs (AMD EPYC).", "rev-vdW-DF2 force constants of an adsorbate by finite differences in the DFT code (87 atoms): 297 s on 16 vCPUs (AMD EPYC)."]}